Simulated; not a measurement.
{"formula": "ZnSnP2O7", "space_group": "P-1", "property": "Mössbauer parameters", "of": {"nucleus": "119Sn"}, "method": {"name": "r²SCAN", "program": "dft", "known_error": "In our tests its isomer shifts missed 27 measured ones by 0.12 mm/s on average, and its splittings were typically a quarter off, and too large for tin(II)."}, "notes": ["The parameters are for atoms at rest. Velocities are for the γ ray of 23.87 keV. The splitting has the sign of eQVzz, for the excited level's tabulated quadrupole moment Q of −132 mb (Stone, IAEA, INDC(NDS)-0833, 2021).", "The isomer shift is against CaSnO₃ or SnO₂, from the density at the nucleus by a straight line that is fitted to the measured shifts of 27 sites. How well it ranks similar crystals hasn't been tested.", "Spin–orbit coupling is left out, which can move the gradients at and beside Sn. In our tests it moved some heavy elements' by next to nothing, and Bi's in Bi₂Se₃ by over half.", "The remaining notes are on the crystal's structure and ground state.", "The gap in r²SCAN is typically 20 to 30% too narrow, by our tests."], "caution": "The crystal's structure or ground state is in some doubt; see the notes after the results.", "values": {"sites": {"Sn": {"isomer_shift_mm_per_s": 3.38, "quadrupole_splitting_mm_per_s": 1.81, "Vzz_1e21_V_per_m2": -20.4, "asymmetry": 0.66, "Vzz_axis": "at 44° to its shortest bond (to O)"}}}, "structure": {"cell": {"a": 6.36, "b": 7.093, "c": 7.469, "alpha": 86.88, "beta": 73.12, "gamma": 77.52}, "sites": [["Zn", "2i", 0.0649, 0.2923, 0.4325], ["Sn", "2i", 0.2096, 0.82, 0.9048], ["P", "2i", 0.2242, 0.3762, 0.7829], ["P", "2i", 0.3332, 0.8852, 0.3193], ["O", "2i", 0.0906, 0.2965, 0.9604], ["O", "2i", 0.0845, 0.4422, 0.6424], ["O", "2i", 0.1859, 0.8332, 0.5058], ["O", "2i", 0.3036, 0.7869, 0.1558], ["O", "2i", 0.317, 0.1031, 0.2965], ["O", "2i", 0.3423, 0.5307, 0.8125], ["O", "2i", 0.4123, 0.1993, 0.6741]], "relaxed_in": "r²SCAN", "starting_structure": "a calculated one from the Alexandria database"}, "ground_state": {"method": "r²SCAN", "program": "dft", "energy_above_hull_meV_per_atom": 52, "magnetic_order": "none"}, "notes_on_the_results": {"notes": ["By Löwdin's projections, Sn's valence shell holds 1.73 s and 1.26 p electrons, of which the p orbital along the axis of Vzz holds 0.55 electrons, and the two across it 0.35 each on average. These counts move charge from anions to cations, so they compare only between sites with like neighbours, and to about 0.03 electron. In our tests an imbalance of under 0.2 electron followed the gradient poorly. In a few test crystals an s electron was worth about +3.6 mm/s of shift, and a p electron −0.4.", "The remaining notes are on the crystal's structure and ground state.", "Another structure of this formula, one from the Materials Project in space group P2_1/c, lies 20 meV per atom below the crystal."]}, "run_times": {"this_property": ["r²SCAN single point with electric field gradients (22 atoms, 140 k-points): 16 s on 16 vCPUs (AMD EPYC).", "r²SCAN single point (22 atoms, 140 k-points): 23 s on 16 vCPUs (AMD EPYC).", "Together these used 10 vCPU-minutes."]}}